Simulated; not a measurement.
{"material": "amorphous Si₄₁H₂₉N₂₅C₅ at 1.886 g/cm³", "family": "covalent amorphous films", "design": {"base": "Si", "second": "N", "second_percent": 25, "third": "H", "third_percent": 29, "fourth": "C", "fourth_percent": 5, "packing": 76}, "nominal_atomic_percent": {"C": 5.0, "H": 29.0, "N": 25.0, "Si": 41.0}, "method": "One cell of this glass, which learned potentials quenched from the melt and DFT then relaxed. One cell's values scatter about the glass's. Springs hindered gas molecules from forming while it was hot, and where there is Si they also hinder any O from bonding to C or H. The density is an input. So fast a quench leaves far more dangling bonds than a real film has, and the composition may really crystallise or unmix. VASP then calculated the cells in r²SCAN+rVV10 at one k-point, without spin. A cell counts as relaxed if no force is over 0.15 eV/Å. A learned potential proposes how the ions follow a strain or a field, and directions in which it slides are pinned. That can leave one cell's modulus a fifth too high. The moduli are Voigt's averages, an upper bound. Neighbours are counted within 0.4 Å of the sum of their covalent radii but not across four-membered rings, and their means are over the atoms other than hydrogen. The mean bond length averages each kind of bond's median, and leaves out bonds to hydrogen. The formation energy is from the elements' crystals and molecules, whose runs had their own cutoff and k-meshes, with no correction. The electrons' responses are plain r²SCAN's. The spectrum is of independent electrons on a finer mesh, with the empty bands raised by HSE06's shift. The index is at 633 nm, from ε∞ in a finite field, with that spectrum's dispersion. A defect's absorption can pull a cell's index below √ε∞.", "check_against_measurements": {"summary": "Against measurements on deposited films, at their measured densities, this method's mean error, and its root-mean-square error in a change, were: Young's modulus 15% high and 31% (9 cases, and 4 with no value); index 31% high and 76% (10 cases, and 7 with no value); dielectric constant κ 4% low and 23% (13 cases, and 1 with no value). Over amorphous materials of all sorts, they were 1% high and 2% for 50 bond lengths, and 1% high and 13% for 53 coordination numbers. The index did no better than predicting no change. No formation energy or thermal conductivity was compared.", "properties": {"Young's modulus": {"bar": "missed, with an error in a change of 31%, against a bar of 22% and 143% for predicting no change", "least_change_taken_as_resolved": "37%"}, "dielectric constant κ": {"bar": "missed, with an error in a change of 23%, against a bar of 15% and 40% for predicting no change", "least_change_taken_as_resolved": "27%"}, "mean bond length": {"bar": "missed, with an error in a change of 2.7% among films, against a bar of 2% and 22% for predicting no change", "least_change_taken_as_resolved": "4%"}, "mean coordination number": {"bar": "missed, with an error in a change of 13% (15% among films), against a bar of 10% and 69% for predicting no change", "least_change_taken_as_resolved": "17%"}}, "failed": {"refractive index": "an error in a change of 76%, against a bar of 3.5% and 18% for predicting no change"}}, "atoms_in_the_cell": {"C": 6, "H": 35, "N": 31, "Si": 50}, "density_g_per_cm3": 1.886, "youngs_modulus_gpa": 66.13, "mean_coordination": 3.621, "mean_bond_length_angstrom": 1.945, "formation_energy_ev_per_atom": -0.417, "pressure_gpa": -2.782, "static_dielectric_constant": 6.446, "refractive_index": 2.454, "bulk_modulus_gpa": 32.726, "shear_modulus_gpa": 28.425, "electronic_dielectric_constant": 4.716, "hse06_gap_between_levels_at_gamma_ev": 1.417, "failures": [], "structure_from_the_learned_potential": {"cubic_cell_side_angstrom": 11.966, "positions_angstrom": {"C": [[10.449, 6.336, 6.198], [1.519, 4.015, 11.159], [8.433, 1.867, 4.053], [10.806, 4.838, 0.044], [11.418, 1.212, 6.531], [6.611, 2.927, 8.292]], "H": [[4.158, 3.743, 10.325], [7.3, 3.721, 8.0], [8.268, 0.98, 3.439], [10.727, 2.063, 6.498], [7.553, 2.509, 3.956], [9.601, 5.715, 6.505], [6.815, 0.583, 10.713], [6.57, 6.557, 11.342], [8.807, 9.727, 2.761], [5.193, 8.243, 0.319], [10.201, 8.416, 4.519], [6.152, 4.534, 5.848], [8.489, 1.53, 5.089], [6.84, 2.026, 7.722], [9.697, 4.012, 5.489], [3.801, 11.71, 9.454], [9.297, 2.484, 11.479], [8.325, 4.85, 10.118], [6.368, 11.28, 7.577], [9.352, 1.857, 8.691], [1.887, 4.289, 8.363], [10.249, 10.914, 4.031], [3.172, 0.365, 4.583], [5.59, 3.238, 8.073], [7.674, 8.324, 8.48], [6.706, 2.716, 9.357], [2.178, 0.449, 6.972], [4.278, 6.084, 9.102], [6.408, 9.776, 2.667], [8.747, 0.059, 0.055], [10.484, 11.075, 1.687], [5.965, 2.948, 2.381], [4.432, 6.219, 0.02], [2.825, 8.246, 0.552], [8.223, 6.056, 3.753]], "N": [[10.839, 6.175, 2.801], [1.74, 0.145, 7.835], [3.512, 5.867, 11.742], [1.868, 7.685, 10.181], [0.825, 5.47, 4.656], [4.079, 6.896, 8.525], [11.442, 5.001, 9.006], [8.916, 11.57, 7.382], [11.016, 7.328, 10.444], [11.403, 1.931, 3.397], [8.518, 8.34, 11.34], [2.021, 1.454, 2.366], [10.833, 10.101, 11.164], [0.51, 2.288, 9.437], [10.971, 8.521, 1.127], [11.716, 2.087, 0.521], [0.978, 6.5, 0.825], [11.106, 0.016, 9.089], [3.836, 3.108, 0.875], [1.0, 10.728, 0.978], [8.784, 5.742, 10.281], [10.527, 11.581, 4.733], [7.607, 9.299, 8.755], [2.163, 1.169, 11.585], [9.658, 3.585, 1.967], [1.445, 10.874, 10.188], [8.405, 6.176, 1.212], [10.13, 4.14, 4.584], [11.832, 9.312, 8.65], [3.119, 9.516, 8.302], [0.924, 4.023, 2.127]], "Si": [[1.654, 8.39, 3.315], [1.542, 6.356, 6.052], [3.333, 4.156, 11.491], [10.265, 8.488, 11.458], [11.753, 10.576, 9.803], [3.167, 1.487, 1.003], [8.06, 11.728, 10.743], [7.511, 6.747, 2.64], [4.654, 3.667, 2.352], [7.44, 8.893, 5.603], [10.528, 5.673, 10.376], [0.279, 1.027, 8.221], [11.915, 7.345, 1.979], [7.448, 9.495, 10.493], [1.165, 8.691, 5.585], [0.915, 2.233, 11.149], [5.071, 9.275, 11.212], [5.308, 5.881, 2.96], [10.287, 3.091, 0.417], [9.405, 0.383, 8.9], [9.9, 2.839, 3.493], [3.509, 3.344, 4.407], [3.418, 8.234, 9.463], [10.413, 11.543, 6.447], [5.015, 8.416, 5.454], [2.584, 11.072, 8.912], [11.383, 9.529, 6.972], [7.573, 9.058, 3.25], [2.199, 10.389, 2.241], [0.611, 4.844, 0.586], [0.304, 7.775, 9.303], [11.353, 10.217, 0.866], [1.99, 0.253, 3.677], [11.787, 6.192, 7.645], [9.85, 5.296, 1.608], [1.753, 4.525, 3.578], [9.798, 8.087, 5.929], [11.815, 0.783, 4.651], [3.855, 6.642, 6.787], [3.191, 9.064, 6.632], [0.531, 2.304, 2.115], [11.041, 5.586, 4.487], [2.254, 7.095, 11.801], [8.02, 6.679, 11.543], [3.8, 7.473, 3.698], [0.856, 4.0, 9.378], [4.913, 5.12, 5.232], [2.016, 11.396, 11.702], [7.575, 10.433, 7.408], [4.039, 11.053, 0.777]]}}, "structure_relaxed_by_dft": {"cubic_cell_side_angstrom": 11.966, "positions_angstrom": {"C": [[10.484, 6.315, 6.193], [1.551, 4.021, 11.142], [8.433, 1.814, 3.994], [10.829, 4.833, 0.022], [11.431, 1.187, 6.51], [6.55, 3.229, 8.435]], "H": [[4.216, 3.802, 10.345], [7.084, 4.164, 8.248], [8.28, 0.939, 3.356], [10.708, 2.018, 6.482], [7.544, 2.45, 3.915], [9.656, 5.678, 6.534], [6.793, 0.563, 10.604], [6.551, 6.525, 11.289], [8.785, 9.738, 2.791], [5.211, 8.183, 0.374], [10.143, 8.432, 4.531], [6.212, 4.512, 5.846], [8.51, 1.458, 5.025], [6.904, 2.467, 7.739], [9.589, 4.012, 5.43], [3.804, 11.722, 9.463], [9.337, 2.468, 11.408], [8.354, 4.827, 10.083], [6.362, 11.285, 7.571], [9.324, 1.858, 8.673], [1.953, 4.311, 8.348], [10.247, 10.901, 4.008], [3.128, 0.362, 4.624], [5.482, 3.39, 8.28], [7.629, 8.306, 8.429], [6.718, 2.892, 9.46], [2.114, 0.342, 6.904], [4.474, 6.138, 9.18], [6.38, 9.782, 2.652], [8.671, 0.079, 0.061], [10.459, 11.09, 1.695], [6.012, 2.939, 2.347], [4.431, 6.245, 0.099], [2.832, 8.273, 0.581], [8.193, 6.067, 3.741]], "N": [[10.836, 6.154, 2.792], [1.727, 0.105, 7.813], [3.518, 5.882, 11.805], [1.894, 7.693, 10.189], [0.81, 5.388, 4.641], [4.195, 6.92, 8.588], [11.499, 5.025, 8.987], [8.936, 11.53, 7.381], [11.022, 7.332, 10.422], [11.405, 1.931, 3.366], [8.507, 8.32, 11.298], [2.035, 1.439, 2.354], [10.818, 10.11, 11.156], [0.549, 2.295, 9.416], [10.947, 8.523, 1.107], [11.748, 2.094, 0.499], [0.971, 6.512, 0.827], [11.103, 0.041, 9.096], [3.839, 3.12, 0.889], [0.983, 10.712, 0.972], [8.808, 5.72, 10.266], [10.543, 11.563, 4.713], [7.597, 9.279, 8.727], [2.194, 1.166, 11.58], [9.669, 3.569, 1.924], [1.441, 10.888, 10.185], [8.396, 6.173, 1.186], [10.088, 4.115, 4.556], [11.83, 9.315, 8.66], [3.129, 9.513, 8.323], [0.964, 4.013, 2.106]], "Si": [[1.598, 8.409, 3.326], [1.629, 6.337, 5.952], [3.362, 4.176, 11.502], [10.256, 8.488, 11.435], [11.745, 10.596, 9.801], [3.19, 1.486, 1.006], [8.047, 11.722, 10.719], [7.479, 6.736, 2.611], [4.696, 3.646, 2.359], [7.398, 8.847, 5.591], [10.552, 5.667, 10.352], [0.291, 1.031, 8.206], [11.892, 7.356, 1.985], [7.436, 9.472, 10.463], [1.152, 8.66, 5.61], [0.955, 2.241, 11.136], [5.066, 9.218, 11.264], [5.277, 5.849, 3.01], [10.308, 3.084, 0.376], [9.404, 0.385, 8.887], [9.888, 2.818, 3.453], [3.538, 3.311, 4.4], [3.453, 8.236, 9.489], [10.425, 11.508, 6.432], [4.952, 8.351, 5.388], [2.589, 11.074, 8.911], [11.374, 9.492, 6.988], [7.543, 9.045, 3.23], [2.177, 10.368, 2.253], [0.632, 4.844, 0.58], [0.332, 7.768, 9.305], [11.327, 10.222, 0.868], [1.988, 0.244, 3.662], [11.874, 6.19, 7.599], [9.85, 5.287, 1.585], [1.813, 4.537, 3.547], [9.769, 8.052, 5.942], [11.815, 0.785, 4.622], [3.847, 6.606, 6.864], [3.203, 9.045, 6.655], [0.553, 2.308, 2.096], [11.038, 5.543, 4.479], [2.262, 7.111, 11.831], [8.009, 6.654, 11.507], [3.515, 7.121, 3.928], [0.908, 4.011, 9.358], [4.923, 5.056, 5.294], [2.007, 11.394, 11.705], [7.564, 10.425, 7.393], [4.014, 10.996, 0.803]]}}, "run_times": ["melt and quenches on learned NEPs in LAMMPS, and an anneal on PET-MAD-S 1.6, 6 runs (122 to 127 atoms): 6,222 to 6,476 s each on 4 vCPUs (AMD EPYC).", "r²SCAN+rVV10 relaxation in VASP, 6 runs (122 to 127 atoms): 825 to 2,055 s each on 16 vCPUs (AMD EPYC, Intel Xeon).", "r²SCAN response to a field in VASP, 4 runs (122 to 127 atoms): 779 to 2,427 s each on 16 vCPUs (AMD EPYC, Intel Xeon).", "r²SCAN response to a field in VASP (again, by damped steps, as the Born charges had missed their sum rule), 3 runs (122 to 127 atoms): 3,155 to 8,214 s each on 16 vCPUs (AMD EPYC).", "r²SCAN+rVV10 force constants in VASP, 4 runs (122 to 127 atoms): 869 to 928 s each on 16 vCPUs (AMD EPYC).", "r²SCAN+rVV10 elastic constants in VASP, 6 runs (122 to 127 atoms): 1,545 to 2,077 s each on 16 vCPUs (AMD EPYC).", "HSE06 levels in VASP, 4 runs (122 to 127 atoms): 114 to 218 s each on 16 vCPUs (AMD EPYC).", "r²SCAN optical spectrum in VASP, 4 runs (122 to 127 atoms): 632 to 1,231 s each on 16 vCPUs (AMD EPYC)."]}